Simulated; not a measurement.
{"film": "amorphous In–Ga–Zn oxide (In:Ga:Zn = 3:1:1)", "defect": "one added H", "method": "Plane-wave PAW DFT in VASP 6.6.1, with the potentials In_d, Ga_d_GW, Zn, O and H, at 450 eV, in a periodic amorphous cell of about 72 metal atoms, made self-consistent at the one k-point (¼, ¼, ¼). Each run begins with a rough one in PBEsol, which in a charged cell gives a BRMIX warning, as it starts from neutral atoms. Every run is a single point at a structure that r²SCAN relaxed in our DFT code, in a cell that a learned potential had quenched. A defect's structure is a minimum from a search about one site. It needn't be the lowest there, nor its charge the stable one. The cell has one defect for about 100 O, and a uniform background cancels any charge. Its O are matched to the perfect film's by the least movement, which also names any vacant site, and a distance from the defect is from the nearest of that site and its H. r²SCAN and LAK are meta-GGAs, and HSE06 is a screened hybrid. A quadrupole coupling, as NMR sees it, is C_Q = eQV_zz/h, where V_zz is the largest principal value in size of the electric field gradient at the nucleus, with the atoms at rest and no spin. η is that tensor's asymmetry, from 0 to 1, and near 1 the sign of C_Q means little. Q is 2.85783 for ²H, −25.58 for ¹⁷O, 772 for ¹¹⁵In, 107 for ⁷¹Ga and 122 for ⁶⁷Zn, in mb (Pyykkö, Mol. Phys. 116, 1328, 2018), the last good to 8%. The cores are frozen, so their polarisation is left out. The atoms described are any H, any hydroxyl's O, the nearest metal to any H on metal and, where electrons are trapped, the nearby metal or pair of metals whose spheres gain most s electrons in r²SCAN. Beside an H, those must also match the metals that hold the electrons in our DFT code. If that leaves no O or no metal, the most changed one is added, which is that within 4 Å whose 1s level the defect moves most, up or down. In, Ga and Zn count as bonded to O within 2.65, 2.35 and 2.5 Å, and to H within 2.45, 2.2 and 2.25, and H to O within 1.3.", "film's_making": "The film is modelled by 8 cubic, periodic and stoichiometric cells of 168 atoms, with no surface and no hydrogen of their own. A learned potential cooled each from a melt, at 10 K/ps from 1,900 to 700 K, at no pressure. r²SCAN relaxed the cells to zero pressure, though a cube keeps a shear stress of about 1 GPa, and aged them: it put a vacancy (neutral, and +2) or a proton at each O, or a hydride beside each metal atom, relaxed, undid that and relaxed again, and kept any form that was over 0.04 eV lower with no O–O or metal–metal bond. A wider search can still find lower ones. A sputtered or ALD film isn't made so, and its structure may differ.", "known_errors": "Against PySCF's r²SCAN with all electrons in 11 small molecules, the gradients at In, Ga and Zn were on average 10 to 12% too small with the usual potentials, and 2 to 4% with semicore ones, which free the next s and p shells. With either they were about 4% too small at O, and 3% too large at H. In four cells of amorphous InGaZnO₄, semicore potentials raised In's by 10%, Ga's by 9% and Zn's by 4%. No value here is corrected for that. In five defects' cells with the usual potentials, a cutoff of 600 eV or four k-points moved an element's in r²SCAN by under 1% on average. No larger cell was tried, and no second code has repeated a film.", "lab_check": "Against seven measured couplings of Zn, Ga and O in crystalline oxides and hydroxides, r²SCAN's median miss was 20%, which misses our bar of 15%, LAK's 20% and HSE06's 18%. r²SCAN's were 20 to 26% too small at three Ga, 43% at the one Zn, and up to 17% too large at three O. With semicore potentials, which we tried afterwards, its median miss was 18%. We found none at In or H, or in a film.", "series": "Quadrupole couplings: added H atoms in amorphous In–Ga–Zn oxide (In:Ga:Zn = 3:1:1)", "cell": {"name": "cell 6, site 158", "atoms_with_no_defect": "In42 Ga14 Zn14 O98", "side_Å": 13.04, "film's_density_g/cm³": 6.27}, "charge": "−1", "hydrogen_is": "H on metal", "atoms_within_4_Å_of_the_defect_or_described_below,_by_their_numbers_in_this_cell,_xyz_in_Å": "H 168: 0.00 0.00 0.00; In 17: -1.04 -1.35 -0.62; In 40: -0.71 1.72 -0.03; O 158: 1.68 -0.63 1.18; O 134: 0.53 2.17 -1.56; O 162: -1.05 -0.32 -2.50; O 165: -1.88 1.12 1.71; O 129: -0.68 -2.45 1.23; In 27: 0.76 0.70 -2.97; O 117: -3.10 -0.98 -0.61; In 39: 3.09 -1.15 -0.24; Ga 53: 2.19 0.58 2.47; O 140: 2.68 -0.06 -2.02; O 128: -2.58 1.98 -0.95; O 146: -0.06 3.04 1.54; In 12: 1.32 -2.59 1.88; Ga 47: -0.67 1.87 2.90; O 127: 0.62 0.67 3.45; O 97: -0.78 -3.21 -1.45; O 154: 2.69 2.16 1.75; In 30: -3.13 0.36 -2.32", "about_this_form": ["This form came from a search for H on metal, which usually isn't the lowest at this charge: in r²SCAN a hydroxyl beside a metal–metal bond is often lower."], "nuclei": [{"nucleus": "²H of atom 168", "is": "an H on metal", "neighbours_(and_how_many_O_each_metal_has)": "In at 1.81 Å (4 O), In at 1.86 Å (4 O); nearest O at 2.15 and 2.73 Å", "C_Q_MHz": {"r²SCAN": 0.062, "LAK": 0.064, "HSE06": 0.064}, "η": {"r²SCAN": 0.32, "LAK": 0.31, "HSE06": 0.32}}, {"nucleus": "¹⁷O of atom 165", "is": "the most changed O within 4 Å", "neighbours_(and_how_many_O_each_metal_has)": "Ga at 1.85 Å (4 O), In at 2.11 Å (6 O), In at 2.19 Å (4 O)", "from_the_defect_Å": 2.78, "in_the_perfect_film": "Ga at 1.87 Å (4 O), In at 2.15 Å (6 O), In at 2.21 Å (5 O)", "moved_from_there_Å": 0.36, "in_the_perfect_film_in_r²SCAN": {"C_Q_MHz": 3.61, "η": 0.47}, "C_Q_MHz": {"r²SCAN": -4.47, "LAK": -4.19, "HSE06": -4.66}, "η": {"r²SCAN": 0.88, "LAK": 0.83, "HSE06": 0.88}}, {"nucleus": "¹¹⁵In of atom 17", "is": "the nearest metal to an H on metal", "neighbours": "O at 2.05, 2.09, 2.15 and 2.18 Å; H at 1.81 Å; nearest metal Zn at 3.08 Å", "from_the_defect_Å": 1.81, "in_the_perfect_film": "O at 1.99, 2.04, 2.07 and 2.10 Å; nearest metal Zn at 3.02 Å", "moved_from_there_Å": 0.38, "in_the_perfect_film_in_r²SCAN": {"C_Q_MHz": -276, "η": 0.6}, "C_Q_MHz": {"r²SCAN": 148, "LAK": 148, "HSE06": 154}, "η": {"r²SCAN": 0.97, "LAK": 1.0, "HSE06": 0.93}}], "other_atoms_within_4_Å": {"columns": "the atom (and its neighbours), its distance from the defect in Å, C_Q in MHz in the perfect film in r²SCAN, the same here in r²SCAN, LAK and HSE06, and η here in r²SCAN", "rows": ["In 40 (4 O and 1 H, was 5 O) 1.86 243 -207 -202 -223 0.31", "O 158 (In2Ga) 2.15 2.63 4.30 4.18 4.42 0.34", "O 134 (In2Zn) 2.73 4.17 5.39 4.88 5.68 0.37", "O 162 (In3) 2.73 4.62 3.94 3.61 4.16 0.88", "O 129 (In3) 2.82 5.47 4.90 4.49 5.11 0.25", "In 27 (6 O) 3.15 -233 -246 -245 -257 0.87", "O 117 (In2Zn) 3.30 4.28 3.34 3.09 3.52 0.24", "In 39 (5 O) 3.31 220 230 225 243 0.21", "Ga 53 (4 O) 3.35 12.9 12.9 12.8 13.4 0.62", "O 140 (In4) 3.36 2.66 2.75 2.50 2.95 0.59", "O 128 (In4) 3.39 1.97 2.00 1.88 2.10 0.82", "O 146 (In2GaZn) 3.41 1.95 -2.18 -2.12 -2.17 0.85", "In 12 (5 O) 3.46 152 113 113 120 0.42", "Ga 47 (4 O) 3.51 16.8 13.7 13.6 14.1 0.68", "O 127 (Ga2Zn) 3.56 6.00 6.13 5.77 6.31 0.46", "O 97 (In2Ga) 3.60 4.10 4.16 3.74 4.47 0.31", "O 154 (InGaZn) 3.87 4.57 4.35 3.93 4.63 0.46", "In 30 (5 O) 3.91 322 248 244 257 0.53"]}, "run_times": ["r²SCAN ground state, with core levels and field gradients, in VASP, 2 runs (168 to 169 atoms): 889 to 1,436 s each on 16 vCPUs (Intel Xeon).", "LAK ground state, with core levels and field gradients, in VASP (169 atoms): 827 s on 16 vCPUs (AMD EPYC).", "HSE06 ground state, with core levels and field gradients, in VASP (169 atoms): 2,583 s on 16 vCPUs (AMD EPYC)."]}